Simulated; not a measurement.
{"formula": "Ca3Ag4Al4", "space_group": "I-43m", "property": "Bader charges", "method": {"name": "r²SCAN, with Bader's analysis of the density", "program": "our DFT code", "known_error": "In our tests on over 100 crystals, our DFT code's and VASP's mean charges of an element differed by 0.01 e in the median, and by about 0.3 e at most, in perchlorates, where our DFT code's match a calculation with all the electrons."}, "notes": ["A Bader charge is not an oxidation state: in a salt it's usually smaller, and in an alloy it also counts how the atoms share the space.", "Our own script averages the atoms' charges, and gives any maximum of the density on a bond between two like atoms of a non-metal or metalloid to those atoms.", "Electrons between the atoms, as in an electride, count as an atom's unless the density has a maximum there."], "structure": {"cell": {"a": 7.924}, "sites": [["Ca", "6b", 0, 0.5, 0.5], ["Ag", "8c", 0.1952, 0.1952, 0.1952], ["Al", "8c", 0.3753, 0.3753, 0.3753]], "relaxed_in": "r²SCAN", "starting_structure": "a calculated one from the Alexandria database"}, "values": {"mean_charges_e": {"Ca": 1.41, "Ag": -1.99, "Al": 0.94}, "mean_basin_volumes_Å3": {"Ca": 16.2, "Ag": 36.3, "Al": 13.7}}, "ground_state": {"method": "r²SCAN", "program": "our DFT code", "energy_above_hull_meV_per_atom": 54, "magnetic_order": "none"}, "run_times": {"this_property": ["Our DFT code, r²SCAN single point with Bader charges (11 atoms, 7×7×7 k-mesh): 21 s on 4 vCPUs (AMD EPYC)."]}}